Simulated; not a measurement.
{"series": "recombinative desorption, as the reaction changes (crystal: 4H-SiC; face: (0001) with bilayer steps; cover of the other sites: H; site: an atom of a step's edge and the lower terrace's nearest)", "what_changes": "the reaction", "about": "These values are gathered from the members' own records, and the series may have further members that aren't given here. A pair of members is compared in the methods that have both. The methods disagree on it if two put it in opposite orders, each by more than any stated margin, and it's otherwise too close to tell if one is within that margin. Signs are counted likewise. A percentage is null where the mean size is within the margin. Agreement between methods doesn't show that they're right.", "quantities": [{"quantity": "the barrier from the lowest earlier minimum on the surface to the saddle, in eV", "methods_and_checks": ["Plane-wave PAW DFT on slabs in the DFT code, with no zero-point terms. A learned potential proposed the structures, r²SCAN+rVV10 converged them, and any other method is a single point on those. This sort of step missed our check against measurements. Against 6 measured barriers to the desorption of H₂ from Si, Ge and diamond, and of HCl and HBr from Ge, with zero-point terms added and the lowest of our mechanisms for each, r²SCAN+rVV10 was off by 0.33 eV on average (15% of their mean size), and too high in 4. On the same structures the error was 0.34 eV (15%) in HSE06-D3(BJ), 0.43 eV (19%) in rev-vdW-DF2, 0.49 eV (21%) in RPBE. Of 8 differences over 0.3 eV between those cases, r²SCAN+rVV10 had the right sign in 8, and was off by 0.63 eV (39%) on average. Most of the references rest on desorption peaks with an assumed prefactor, and are uncertain by about 15%. The largest misses, on diamond, are each for one mechanism. RPBE has no dispersion term, so can put a state that dispersion binds, as it does a large adsorbed molecule, far too high. The methods' agreement is therefore also counted without it."], "members": [{"member": "Br* + H* → HBr(g), at an atom of a step's edge and the lower terrace's nearest (C–Br and Si–H)", "note": "No path was found."}, {"member": "CH₃* + H* → CH₄(g), at an atom of a step's edge and the lower terrace's nearest (C–CH₃ and Si–H)", "note": "Its own record lists a doubt.", "r²SCAN+rVV10": 3.25, "HSE06-D3(BJ)": 3.51, "rev-vdW-DF2": 3.35, "RPBE": 3.06}, {"member": "Cl* + H* → HCl(g), at an atom of a step's edge and the lower terrace's nearest (C–Cl and Si–H)", "r²SCAN+rVV10": 2.39, "HSE06-D3(BJ)": 2.65, "rev-vdW-DF2": 2.3, "RPBE": 2.16}, {"member": "F* + H* → HF(g), at an atom of a step's edge and the lower terrace's nearest (C–F and Si–H)", "r²SCAN+rVV10": 2.56, "HSE06-D3(BJ)": 2.84, "rev-vdW-DF2": 2.41, "RPBE": 2.43}, {"member": "H* + H* → H₂(g), at an atom of a step's edge and the lower terrace's nearest (C–H and Si–H)", "r²SCAN+rVV10": 3.79, "HSE06-D3(BJ)": 4.0, "rev-vdW-DF2": 3.74, "RPBE": 3.69}], "agreement": {"margin": 0.03, "all methods but RPBE": {"on_each_member's_sign": {"agree": 4, "disagree": 0}, "on_each_pair's_order": {"agree": 6, "disagree": 0}}, "all methods": {"on_each_member's_sign": {"agree": 4, "disagree": 0}, "on_each_pair's_order": {"agree": 6, "disagree": 0}}, "HSE06-D3(BJ) against r²SCAN+rVV10": {"on_each_member's_sign": {"agree": 4, "disagree": 0}, "on_each_pair's_order": {"agree": 6, "disagree": 0}, "mean_difference": 0.252, "mean_absolute_difference_as_percent_of_the_mean_size": 8.4, "mean_absolute_difference_in_changes_between_members_as_percent_of_their_mean_size": 4.3}, "rev-vdW-DF2 against r²SCAN+rVV10": {"on_each_member's_sign": {"agree": 4, "disagree": 0}, "on_each_pair's_order": {"agree": 6, "disagree": 0}, "mean_difference": -0.0475, "mean_absolute_difference_as_percent_of_the_mean_size": 3.3, "mean_absolute_difference_in_changes_between_members_as_percent_of_their_mean_size": 16.2}, "RPBE against r²SCAN+rVV10": {"on_each_member's_sign": {"agree": 4, "disagree": 0}, "on_each_pair's_order": {"agree": 6, "disagree": 0}, "mean_difference": -0.162, "mean_absolute_difference_as_percent_of_the_mean_size": 5.4, "mean_absolute_difference_in_changes_between_members_as_percent_of_their_mean_size": 9.2}}}, {"quantity": "the largest rise on the whole way from the reactants to the products, any desorption included, in eV", "methods_and_checks": ["Plane-wave PAW DFT on slabs in the DFT code, with no zero-point terms. A learned potential proposed the structures, r²SCAN+rVV10 converged them, and any other method is a single point on those. This sort of step missed our check against measurements. Against 6 measured barriers to the desorption of H₂ from Si, Ge and diamond, and of HCl and HBr from Ge, with zero-point terms added and the lowest of our mechanisms for each, r²SCAN+rVV10 was off by 0.33 eV on average (15% of their mean size), and too high in 4. On the same structures the error was 0.34 eV (15%) in HSE06-D3(BJ), 0.43 eV (19%) in rev-vdW-DF2, 0.49 eV (21%) in RPBE. Of 8 differences over 0.3 eV between those cases, r²SCAN+rVV10 had the right sign in 8, and was off by 0.63 eV (39%) on average. Most of the references rest on desorption peaks with an assumed prefactor, and are uncertain by about 15%. The largest misses, on diamond, are each for one mechanism. RPBE has no dispersion term, so can put a state that dispersion binds, as it does a large adsorbed molecule, far too high. The methods' agreement is therefore also counted without it."], "members": [{"member": "Br* + H* → HBr(g), at an atom of a step's edge and the lower terrace's nearest (C–Br and Si–H)", "note": "No path was found."}, {"member": "CH₃* + H* → CH₄(g), at an atom of a step's edge and the lower terrace's nearest (C–CH₃ and Si–H)", "note": "Its own record lists a doubt.", "r²SCAN+rVV10": 3.25, "HSE06-D3(BJ)": 3.51, "rev-vdW-DF2": 3.35, "RPBE": 3.06}, {"member": "Cl* + H* → HCl(g), at an atom of a step's edge and the lower terrace's nearest (C–Cl and Si–H)", "r²SCAN+rVV10": 2.45, "HSE06-D3(BJ)": 2.71, "rev-vdW-DF2": 2.53, "RPBE": 2.16}, {"member": "F* + H* → HF(g), at an atom of a step's edge and the lower terrace's nearest (C–F and Si–H)", "r²SCAN+rVV10": 2.56, "HSE06-D3(BJ)": 2.84, "rev-vdW-DF2": 2.41, "RPBE": 2.43}, {"member": "H* + H* → H₂(g), at an atom of a step's edge and the lower terrace's nearest (C–H and Si–H)", "r²SCAN+rVV10": 3.79, "HSE06-D3(BJ)": 4.0, "rev-vdW-DF2": 3.74, "RPBE": 3.69}], "agreement": {"margin": 0.03, "all methods but RPBE": {"on_each_member's_sign": {"agree": 4, "disagree": 0}, "on_each_pair's_order": {"agree": 5, "disagree": 1}}, "all methods": {"on_each_member's_sign": {"agree": 4, "disagree": 0}, "on_each_pair's_order": {"agree": 5, "disagree": 1}}, "HSE06-D3(BJ) against r²SCAN+rVV10": {"on_each_member's_sign": {"agree": 4, "disagree": 0}, "on_each_pair's_order": {"agree": 6, "disagree": 0}, "mean_difference": 0.252, "mean_absolute_difference_as_percent_of_the_mean_size": 8.4, "mean_absolute_difference_in_changes_between_members_as_percent_of_their_mean_size": 4.5}, "rev-vdW-DF2 against r²SCAN+rVV10": {"on_each_member's_sign": {"agree": 4, "disagree": 0}, "on_each_pair's_order": {"agree": 5, "disagree": 1}, "mean_difference": -0.005, "mean_absolute_difference_as_percent_of_the_mean_size": 3.2, "mean_absolute_difference_in_changes_between_members_as_percent_of_their_mean_size": 18.7}, "RPBE against r²SCAN+rVV10": {"on_each_member's_sign": {"agree": 4, "disagree": 0}, "on_each_pair's_order": {"agree": 6, "disagree": 0}, "mean_difference": -0.177, "mean_absolute_difference_as_percent_of_the_mean_size": 5.9, "mean_absolute_difference_in_changes_between_members_as_percent_of_their_mean_size": 13.4}}}, {"quantity": "the reaction energy, in eV", "methods_and_checks": ["Plane-wave PAW DFT on slabs in the DFT code, with no zero-point terms. A learned potential proposed the structures, r²SCAN+rVV10 converged them, and any other method is a single point on those. This sort of step missed our check against measurements. Against 6 measured barriers to the desorption of H₂ from Si, Ge and diamond, and of HCl and HBr from Ge, with zero-point terms added and the lowest of our mechanisms for each, r²SCAN+rVV10 was off by 0.33 eV on average (15% of their mean size), and too high in 4. On the same structures the error was 0.34 eV (15%) in HSE06-D3(BJ), 0.43 eV (19%) in rev-vdW-DF2, 0.49 eV (21%) in RPBE. Of 8 differences over 0.3 eV between those cases, r²SCAN+rVV10 had the right sign in 8, and was off by 0.63 eV (39%) on average. Most of the references rest on desorption peaks with an assumed prefactor, and are uncertain by about 15%. The largest misses, on diamond, are each for one mechanism. RPBE has no dispersion term, so can put a state that dispersion binds, as it does a large adsorbed molecule, far too high. The methods' agreement is therefore also counted without it."], "members": [{"member": "Br* + H* → HBr(g), at an atom of a step's edge and the lower terrace's nearest (C–Br and Si–H)", "note": "Its own record lists a doubt.", "r²SCAN+rVV10": 2.57, "HSE06-D3(BJ)": 2.88, "rev-vdW-DF2": 2.63, "RPBE": 1.91}, {"member": "CH₃* + H* → CH₄(g), at an atom of a step's edge and the lower terrace's nearest (C–CH₃ and Si–H)", "note": "Its own record lists a doubt.", "r²SCAN+rVV10": 2.42, "HSE06-D3(BJ)": 2.73, "rev-vdW-DF2": 2.49, "RPBE": 1.79}, {"member": "Cl* + H* → HCl(g), at an atom of a step's edge and the lower terrace's nearest (C–Cl and Si–H)", "r²SCAN+rVV10": 2.45, "HSE06-D3(BJ)": 2.71, "rev-vdW-DF2": 2.53, "RPBE": 1.84}, {"member": "F* + H* → HF(g), at an atom of a step's edge and the lower terrace's nearest (C–F and Si–H)", "r²SCAN+rVV10": 2.05, "HSE06-D3(BJ)": 2.12, "rev-vdW-DF2": 2.12, "RPBE": 1.64}, {"member": "H* + H* → H₂(g), at an atom of a step's edge and the lower terrace's nearest (C–H and Si–H)", "r²SCAN+rVV10": 3.65, "HSE06-D3(BJ)": 3.91, "rev-vdW-DF2": 3.59, "RPBE": 3.33}], "agreement": {"margin": 0.03, "all methods but RPBE": {"on_each_member's_sign": {"agree": 5, "disagree": 0}, "on_each_pair's_order": {"agree": 9, "disagree": 0, "too_close_to_tell": 1}}, "all methods": {"on_each_member's_sign": {"agree": 5, "disagree": 0}, "on_each_pair's_order": {"agree": 9, "disagree": 0, "too_close_to_tell": 1}}, "HSE06-D3(BJ) against r²SCAN+rVV10": {"on_each_member's_sign": {"agree": 5, "disagree": 0}, "on_each_pair's_order": {"agree": 9, "disagree": 0, "too_close_to_tell": 1}, "mean_difference": 0.242, "mean_absolute_difference_as_percent_of_the_mean_size": 9.2, "mean_absolute_difference_in_changes_between_members_as_percent_of_their_mean_size": 15.8}, "rev-vdW-DF2 against r²SCAN+rVV10": {"on_each_member's_sign": {"agree": 5, "disagree": 0}, "on_each_pair's_order": {"agree": 9, "disagree": 0, "too_close_to_tell": 1}, "mean_difference": 0.044, "mean_absolute_difference_as_percent_of_the_mean_size": 2.6, "mean_absolute_difference_in_changes_between_members_as_percent_of_their_mean_size": 8.7}, "RPBE against r²SCAN+rVV10": {"on_each_member's_sign": {"agree": 5, "disagree": 0}, "on_each_pair's_order": {"agree": 9, "disagree": 0, "too_close_to_tell": 1}, "mean_difference": -0.526, "mean_absolute_difference_as_percent_of_the_mean_size": 20.0, "mean_absolute_difference_in_changes_between_members_as_percent_of_their_mean_size": 26.9}}}]}